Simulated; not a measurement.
{"formula": "ZnNiOS", "space_group": "P6_3mc", "property": "refractive index and optical absorption", "method": {"name": "r²SCAN by independent particles, moved to HSE06's gap, without excitons, local fields, phonons or spin–orbit coupling", "program": "dft", "known_error": "We have no test on magnets, and in our tests on 54 other crystals with direct gaps over 1.2 eV, it missed the refractive index measured below the gap by 3% on average."}, "notes": ["In a magnet one shift for all transitions is crude, and those within an ion's own shell, which colour many such crystals, are missing. Its magnetic order, with its orbitals, has less symmetry than the given structure, and so adds to any difference between polarisations. Domains, or warmth, would average that part out.", "The onsets share the error of HSE06's gap. In our tests on 44 magnetic insulators of 3d metals, HSE06 missed the measured gap, mostly an edge of absorption, by 0.7 eV on average, and was usually too wide.", "The remaining notes are on the crystal's structure and ground state.", "A non-collinear magnetic order, of which none was calculated, may be lower.", "r²SCAN can choose the wrong magnetic order, or give one to a crystal that really has none."], "caution": "Some of these results are doubtful; see the notes after them.", "values": {"refractive_index_at_long_wavelengths": 2.57, "electronic_permittivity": 6.58, "refractive_index_at_589_nm": 2.78, "refractive_index_at_589_nm_by_polarisation": {"across c": 2.82, "along c": 2.69}, "birefringence_at_long_wavelengths": 0.092, "birefringence_at_589_nm": 0.162, "abbe_number": 7.7, "onset_of_direct_absorption_at_1_per_μm_eV": 2.88, "onset_above_band_gap_eV": 0.06, "onset_of_direct_absorption_at_10_per_μm_eV": 3.06, "direct_absorption_at_589_nm_per_μm": 0, "efficiency_of_an_ideal_solar_cell_0.5_μm_thick_by_direct_absorption_percent": 6.1}, "structure": {"cell": {"a": 3.377, "c": 11.082}, "sites": [["Zn", "2a", 0, 0, 0], ["Ni", "2b", "1/3", "2/3", 0.241], ["O", "2a", 0, 0, 0.1679], ["S", "2b", "1/3", "2/3", 0.8838]], "relaxed_in": "r²SCAN", "starting_structure": "a calculated one from the Open Quantum Materials Database"}, "ground_state": {"method": "r²SCAN", "program": "dft", "energy_above_hull_meV_per_atom": 264, "magnetic_order": "antiferromagnetic"}, "notes_on_the_results": {"notes": ["Every transition is moved up by 1.09 eV, which makes the least direct gap 2.82 eV, as in HSE06. That is also its band gap.", "The transition across r²SCAN's least direct gap is weak: its Kane energy 2|p|²/m is 0.03 eV, as a mean over polarisations (0.02 across c and 0.06 along c). That is summed over the 3 transitions within about 0.03 eV of the lowest. The first transition at that point whose mean Kane energy is 1 eV or more lies 0.46 eV higher.", "The polarisations' onsets lie close together: their spread, from where one reaches 1 per μm to where all do, is 0.04 eV.", "Up to 10 eV, the mean ε₂, smoothed, has peaks of 8.3 at 3.5 eV, 6.0 at 5.4 eV and 7.0 at 7.8 eV.", "Sunlight (AM1.5G) offers 3.0 mA/cm² above the band gap of 2.82 eV, of which a film 500 nm thick on a mirror, with no reflection at its front, absorbs 2.6. With only the radiative loss of a perfect absorber with that gap, a film's efficiency would be 6.1%.", "The order of its spins splits polarisations that the given structure makes alike, so the spread of the onsets is unsure, and the birefringence may owe something to that order.", "The remaining notes are on the crystal's structure and ground state.", "In its magnetic order, a distortion strains the crystal by up to 0.2% and shifts atoms by up to 0.01 Å, which is averaged out in the structure that is given.", "Without a U, the gap in r²SCAN of a compound with moments on an open d shell can be several times too narrow."]}, "run_times": {"this_property": ["HSE06 single point with band energies (32 atoms, 18 k-points, bands at 9 k-points, spin-polarised): 3.3 min on 16 vCPUs (AMD EPYC).", "r²SCAN single point with independent-particle optics, 2 runs (32 atoms, 144 k-points, spin-polarised): 1.8 min (1 k-point for the optics, 86 empty bands) and 50 min (135 empty bands) on 16 vCPUs (AMD EPYC).", "Together these used 15 vCPU-hours."]}}